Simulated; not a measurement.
{"subject": "A step of wet etching: the Ge–Si bond of Ge(SiH₃)(OH)F–SiH₃, attacked in water by HF, with 3 further water molecules", "context": "The cluster is a free molecule that stands for one site of SiGe, with no lattice to hold it. The etchant is met in dilute HF. Clusters and etchants are crossed systematically, so this needn't be a workable etch, and one step's rate isn't a film's etch rate.", "cluster_smiles": "[OH][Ge:1]([F])([SiH3])[SiH3:2]", "etchant_smiles": "[FH:3]", "numbered_atoms": "1 is the centre, 2 leaves it, and 3 or an atom like it attacks. Protons on N, O, S and halogens are free to move, so the names are of the starting forms.", "total_charge": 0, "method": {"search": "A learned potential (OrbMol-v2), with a correction for the solvent that we fitted to DFT, searched at random for the complexes, intermediates and saddles, with protons passing directly or by way of the other molecules. It kept only paths on which the named etchant breaks the named bond, though a water may bind the centre too, and which leave the cluster's other bonds whole. So an attack by another of the molecules, on another bond or on a capping group may be faster. Most of that search ran on a quicker network that we taught to copy the potential, which then refined the lowest. All structures are closed shells, so no path by way of radicals, or of the solid's own electrons and holes, was searched.", "structures_and_vibrations": "B3LYP-D4 in PySCF, in a C-PCM continuum of water with SMD's radii (but at least 2 Å for metals), then converged the lowest candidates, followed each saddle downhill to both its ends by relaxations in short steps, and gave the vibrations, by differences of its forces. Its basis is def2-SVP on H to F, and def2-TZVP on heavier atoms without the main groups' f functions, with diffuse functions on N, chalcogens and halogens. Every structure, vibration and energy here is from DFT or beyond. ", "energies": "Final energies are single points by PySCF, in the def2-TZVPD basis with density fitting, in SMD's continuum of water at 25 °C, with SMD18's radii for Br and I and at least 2 Å for each metal. Elements past Kr have def2's scalar-relativistic core potentials, and there is no other relativity, no spin–orbit coupling and no counterpoise correction. The second continuum is C-PCM, with 1.2 times the van der Waals radii (1.32 Å for H, and at least 2.4 Å for metals) and no surface tensions. The values in a vacuum are on the same structures. There most ions with two or more negative charges don't bind their last electrons, which only the basis holds in. CCSD(T) is a composite estimate of its basis limit in a vacuum, with ωB97M-V's solvation energy added: Hartree–Fock in quadruple zeta, MP2's correlation extrapolated from triple and quadruple zeta (both by PySCF), and Psi4's DLPNO-CCSD(T) less its local MP2 in triple zeta, with its normal cut-offs, but for a tight one on pairs and looser ones on triples. The bases are jun-cc-pV(n+d)Z for H, B to F and Al to Cl, cc-pwCVnZ for the d block, and aug-cc-pwCVnZ less its highest diffuse shell for the heavier p block, with core potentials from Cu on. The d block's outer cores and the heavier p block's d shells are correlated, and other cores are frozen. On 14 small reactions of ours, the local approximation was 0.014 eV (0.6% of their mean size) from canonical CCSD(T) on average, and at most 0.04 eV (3%), and bound every complex a little too weakly.", "charges_and_bond_orders": "Charges, Wiberg's bond orders (both in intrinsic atomic orbitals) and frontier levels are ωB97M-V's in SMD. Atoms are numbered by their lines in that point's own structure, and angles are in degrees.", "free_energies": "A free energy adds to each method's energy the zero-point and thermal terms of a rigid rotor and harmonic oscillator, with Grimme's free-rotor entropy for soft modes, at 1 mol/L. Each state is the lowest arrangement that was found for it, with no symmetry number or entropy of conformers, so values are for one bond. Changes of conformer and of hydrogen bonds, the moves of protons away from an intermediate's centre or within the reactants' and products' complexes, and a metal's uptake of water are all taken to be fast.", "barriers_and_rates": "The barrier is the largest rise in free energy along the path, from the separate reactants, their complex, or any intermediate that is reached before that rise's top. B3LYP-D4, with estimated thermal terms, judges which minima off the path are so reached. But where such a minimum seemed deep enough to raise the barrier, and its way in lay within about 30 kJ/mol of that top, ωB97M-V at 25 °C settles it for all methods. Every method's barrier is along the path that is lowest by ωB97M-V, which needn't be its own lowest. Rates are Eyring's, with no tunnelling or recrossing. The continuum is that of pure water at 25 °C at every temperature, which is a rough stand-in for a hot or concentrated bath, and its own entropy is counted in the energy. Bringing molecules together costs a gas's entropy here, so a barrier from the separate reactants probably grows too fast with temperature, by roughly 15 kJ/mol in 100 K, and these rates give no reliable activation energy."}, "known_errors": "These calculations missed their check against measurements, in every method. On 31 measured rates of molecules in water, ωB97M-V's barriers are 13 kJ/mol (17%) off on average, which is over a hundredfold in rate. It orders 49 of 53 clearly different pairs of molecules' rates rightly, but its differences are about as far off as the measured ones are large. Against 19 etch rates of Si, Ge and their compounds, each taken as one site's barrier, it's 27 kJ/mol (30%) off, and orders only 16 of 21 clear pairs rightly, so it doesn't predict selectivities. Its 22 activation energies are 30 kJ/mol (51%) too low on average. No molecule tested an oxidation, fluoride's attack on Si, or any bond of Si or Ge but Si–O, and nothing tested HfO₂, ZrO₂, a low-k film or any III–V compound but AlN. For bonds of Ge, ωB97M-V rightly makes SiGe slower than Si in TMAH, but with a barrier 40 kJ/mol (46%) too high. That of Ge in H₂O₂ is 57 (83%) too high, which wrongly makes it slower than Si there, though it really etches far faster. In our own tests, three new searches in place of the one, with an earlier and less thorough way of following them up, moved 102 barriers by 4 kJ/mol (6%) on average, 13 of them by over 10, and by at most 26. Converging and vibrating the structures again in a triple-zeta basis on every atom moved 21 smaller cases' barriers by 1.2 kJ/mol (1.4%) on average, and by at most 4. The forces leave out the grid's response. Adding it, on a finer grid, moved 34 structures' free energies by 0.3 kJ/mol on average (0.4% of a typical barrier), and by at most 3.", "separate_reactants": {"about": "The zero of every level is the cluster alone at 1 mol/L, and the etchant together with its waters at 1 mol/L, each in the continuum.", "cluster": {"centre": "Ge2", "centre's_charge": 0.91, "centre's_neighbours": [{"atoms": "Ge2–Si5", "group": "SiH₃, which leaves", "length_ang": 2.404, "bond_order": 0.94, "charge": 0.44}, {"atoms": "Ge2–O1", "group": "OH", "length_ang": 1.812, "bond_order": 0.79, "charge": -0.87, "hydrogen_bonds_accepted": 0, "angle_from_the_leaving_atom": 105}, {"atoms": "Ge2–F3", "group": "F", "length_ang": 1.821, "bond_order": 0.57, "charge": -0.61, "hydrogen_bonds_accepted": 0, "angle_from_the_leaving_atom": 104}, {"atoms": "Ge2–Si4", "group": "SiH₃", "length_ang": 2.411, "bond_order": 0.93, "charge": 0.43, "angle_from_the_leaving_atom": 127}], "highest_filled_eV": -9.652, "lowest_empty_eV": 0.8}, "etchant_with_its_waters": {"molecules": "HF + 3 H₂O", "highest_filled_eV": -11.694}}, "mechanism": "associative: the centre takes a new group, and the bond breaks afterwards", "lowest_path_found": [{"point": "the reactants' complex", "molecules": "GeSi₂H₇OF + HF + 3 H₂O", "free_energy_at_25_C_kJ_per_mol": {"ωB97M-V": 20.8, "PBE0-D3(BJ)": 16.6, "r²SCAN-D4": 15.1, "LC-ωPBE-D3(BJ)": 21.7, "ωB97M-V in C-PCM": 22.4}, "energy_without_thermal_terms_by_ωB97M-V_kJ_per_mol": -31.2, "centre": "Ge2", "centre's_charge": 0.88, "centre's_neighbours": [{"atoms": "Ge2–Si5", "group": "SiH₃, which leaves", "length_ang": 2.404, "bond_order": 0.95, "charge": 0.45}, {"atoms": "Ge2–O1", "group": "OH", "length_ang": 1.806, "bond_order": 0.8, "charge": -0.84, "hydrogen_bonds_accepted": 1, "angle_from_the_leaving_atom": 105}, {"atoms": "Ge2–F3", "group": "F", "length_ang": 1.84, "bond_order": 0.55, "charge": -0.58, "hydrogen_bonds_accepted": 1, "angle_from_the_leaving_atom": 103}, {"atoms": "Ge2–Si4", "group": "SiH₃", "length_ang": 2.409, "bond_order": 0.94, "charge": 0.45, "angle_from_the_leaving_atom": 129}], "imaginary_modes_counted_as_real_per_cm": ["18i"]}, {"point": "saddle 1", "what": "Between the two ends of its descents, Ge2–F6 forms and H17 moves from F6 to O9.", "unstable_mode_per_cm": "125i", "that_mode_mostly_changes": ["Ge2–F6", "F6–H17"], "free_energy_at_25_C_kJ_per_mol": {"ωB97M-V": 27.0, "PBE0-D3(BJ)": 29.1, "r²SCAN-D4": 22.9, "LC-ωPBE-D3(BJ)": 28.0, "ωB97M-V in C-PCM": 30.4}, "energy_without_thermal_terms_by_ωB97M-V_kJ_per_mol": -26.5, "note": "By ωB97M-V, with the thermal terms, it lies under a neighbouring minimum, and so is no barrier from that side.", "centre": "Ge2", "centre's_charge": 0.91, "centre's_neighbours": [{"atoms": "Ge2–Si5", "group": "SiH₃, which leaves", "length_ang": 2.393, "bond_order": 0.94, "charge": 0.44}, {"atoms": "Ge2–O1", "group": "OH", "length_ang": 1.834, "bond_order": 0.72, "charge": -0.83, "hydrogen_bonds_accepted": 1, "angle_from_the_leaving_atom": 114}, {"atoms": "Ge2–F3", "group": "F", "length_ang": 1.873, "bond_order": 0.49, "charge": -0.66, "hydrogen_bonds_accepted": 0, "angle_from_the_leaving_atom": 100}, {"atoms": "Ge2–Si4", "group": "SiH₃", "length_ang": 2.39, "bond_order": 0.95, "charge": 0.44, "angle_from_the_leaving_atom": 130}, {"atoms": "Ge2–F6", "group": "F", "length_ang": 2.298, "bond_order": 0.19, "charge": -0.65, "hydrogen_bonds_accepted": 1, "angle_from_the_leaving_atom": 79}], "other_changing_bonds": [{"atoms": "F6–H17", "length_ang": 1.308, "bond_order": 0.27}, {"atoms": "O9–H17", "length_ang": 1.082, "bond_order": 0.56}]}, {"point": "intermediate 1", "what": "an adduct", "molecules": "GeSi₂H₇OF₂⁻ + H₃O⁺ + 2 H₂O", "free_energy_at_25_C_kJ_per_mol": {"ωB97M-V": 27.7, "PBE0-D3(BJ)": 28.5, "r²SCAN-D4": 20.7, "LC-ωPBE-D3(BJ)": 28.6, "ωB97M-V in C-PCM": 33.5}, "energy_without_thermal_terms_by_ωB97M-V_kJ_per_mol": -29.3, "centre": "Ge2", "centre's_charge": 0.93, "centre's_neighbours": [{"atoms": "Ge2–Si5", "group": "SiH₃, which leaves", "length_ang": 2.396, "bond_order": 0.94, "charge": 0.41}, {"atoms": "Ge2–O1", "group": "OH", "length_ang": 1.863, "bond_order": 0.65, "charge": -0.81, "hydrogen_bonds_accepted": 1, "angle_from_the_leaving_atom": 114}, {"atoms": "Ge2–F3", "group": "F", "length_ang": 1.925, "bond_order": 0.44, "charge": -0.68, "hydrogen_bonds_accepted": 0, "angle_from_the_leaving_atom": 96}, {"atoms": "Ge2–Si4", "group": "SiH₃", "length_ang": 2.394, "bond_order": 0.94, "charge": 0.43, "angle_from_the_leaving_atom": 131}, {"atoms": "Ge2–F6", "group": "F", "length_ang": 2.029, "bond_order": 0.34, "charge": -0.66, "hydrogen_bonds_accepted": 1, "angle_from_the_leaving_atom": 87}], "imaginary_modes_counted_as_real_per_cm": ["15i"]}, {"point": "saddle 2", "what": "Between the two ends of its descents, Ge2–Si5 breaks.", "unstable_mode_per_cm": "61i", "that_mode_mostly_changes": ["Ge2–Si5"], "free_energy_at_25_C_kJ_per_mol": {"ωB97M-V": 158.1, "PBE0-D3(BJ)": 155.3, "r²SCAN-D4": 151.7, "LC-ωPBE-D3(BJ)": 171.7, "ωB97M-V in C-PCM": 173.9}, "energy_without_thermal_terms_by_ωB97M-V_kJ_per_mol": 104.5, "centre": "Ge2", "centre's_charge": 1.4, "centre's_neighbours": [{"atoms": "Ge2–Si5", "group": "SiH₃, which leaves", "length_ang": 3.684, "bond_order": 0.08, "charge": -0.26}, {"atoms": "Ge2–O1", "group": "OH", "length_ang": 1.795, "bond_order": 0.75, "charge": -0.83, "hydrogen_bonds_accepted": 1, "angle_from_the_leaving_atom": 63}, {"atoms": "Ge2–F3", "group": "F", "length_ang": 1.777, "bond_order": 0.63, "charge": -0.58, "hydrogen_bonds_accepted": 0, "angle_from_the_leaving_atom": 99}, {"atoms": "Ge2–Si4", "group": "SiH₃", "length_ang": 2.395, "bond_order": 0.9, "charge": 0.46, "angle_from_the_leaving_atom": 74}, {"atoms": "Ge2–F6", "group": "F", "length_ang": 1.795, "bond_order": 0.59, "charge": -0.57, "hydrogen_bonds_accepted": 1, "angle_from_the_leaving_atom": 157}]}, {"point": "intermediate 2", "what": "an intermediate with the bond broken and a new group on the centre", "molecules": "GeSiH₄OF₂ + SiH₃⁻ + H₃O⁺ + 2 H₂O", "free_energy_at_25_C_kJ_per_mol": {"ωB97M-V": 148.4, "PBE0-D3(BJ)": 144.2, "r²SCAN-D4": 138.8, "LC-ωPBE-D3(BJ)": 161.4, "ωB97M-V in C-PCM": 157.8}, "energy_without_thermal_terms_by_ωB97M-V_kJ_per_mol": 104.4, "centre": "Ge2", "centre's_charge": 1.42, "centre's_neighbours": [{"atoms": "Ge2–Si5", "group": "SiH₃, which leaves", "length_ang": 4.106, "bond_order": 0, "charge": -0.2}, {"atoms": "Ge2–O1", "group": "OH", "length_ang": 1.772, "bond_order": 0.81, "charge": -0.84, "hydrogen_bonds_accepted": 1, "angle_from_the_leaving_atom": 47}, {"atoms": "Ge2–F3", "group": "F", "length_ang": 1.777, "bond_order": 0.63, "charge": -0.58, "hydrogen_bonds_accepted": 0, "angle_from_the_leaving_atom": 134}, {"atoms": "Ge2–Si4", "group": "SiH₃", "length_ang": 2.398, "bond_order": 0.91, "charge": 0.46, "angle_from_the_leaving_atom": 74}, {"atoms": "Ge2–F6", "group": "F", "length_ang": 1.793, "bond_order": 0.6, "charge": -0.56, "hydrogen_bonds_accepted": 1, "angle_from_the_leaving_atom": 122}], "imaginary_modes_counted_as_real_per_cm": ["8i"]}, {"point": "saddle 3", "what": "Between the two ends of its descents, H18 moves from O7 to O8 and H21 moves from O8 to Si5.", "unstable_mode_per_cm": "509i", "that_mode_mostly_changes": ["O8–H18", "O7–H18"], "free_energy_at_25_C_kJ_per_mol": {"ωB97M-V": 154.5, "PBE0-D3(BJ)": 148.3, "r²SCAN-D4": 140.9, "LC-ωPBE-D3(BJ)": 165.1, "ωB97M-V in C-PCM": 165.6}, "energy_without_thermal_terms_by_ωB97M-V_kJ_per_mol": 111.1, "centre": "Ge2", "centre's_charge": 1.42, "centre's_neighbours": [{"atoms": "Ge2–Si5", "group": "SiH₃, which leaves", "length_ang": 4.018, "bond_order": 0, "charge": -0.25}, {"atoms": "Ge2–O1", "group": "OH", "length_ang": 1.779, "bond_order": 0.79, "charge": -0.83, "hydrogen_bonds_accepted": 1, "angle_from_the_leaving_atom": 56}, {"atoms": "Ge2–F3", "group": "F", "length_ang": 1.798, "bond_order": 0.58, "charge": -0.57, "hydrogen_bonds_accepted": 1, "angle_from_the_leaving_atom": 97}, {"atoms": "Ge2–Si4", "group": "SiH₃", "length_ang": 2.401, "bond_order": 0.9, "charge": 0.47, "angle_from_the_leaving_atom": 76}, {"atoms": "Ge2–F6", "group": "F", "length_ang": 1.769, "bond_order": 0.64, "charge": -0.57, "hydrogen_bonds_accepted": 0, "angle_from_the_leaving_atom": 154}], "other_changing_bonds": [{"atoms": "O7–H18", "length_ang": 1.202, "bond_order": 0.43}, {"atoms": "O8–H18", "length_ang": 1.216, "bond_order": 0.41}]}, {"point": "the products' complex", "molecules": "GeSiH₄OF₂ + SiH₄ + 3 H₂O", "free_energy_at_25_C_kJ_per_mol": {"ωB97M-V": -16.8, "PBE0-D3(BJ)": 0.3, "r²SCAN-D4": -12.1, "LC-ωPBE-D3(BJ)": -8.0, "ωB97M-V in C-PCM": -12.2}, "energy_without_thermal_terms_by_ωB97M-V_kJ_per_mol": -60.8, "centre": "Ge2", "centre's_charge": 1.43, "centre's_neighbours": [{"atoms": "Ge2–Si5", "group": "SiH₄, which leaves", "length_ang": 4.196, "bond_order": 0, "charge": 0.57}, {"atoms": "Ge2–O1", "group": "OH", "length_ang": 1.768, "bond_order": 0.82, "charge": -0.85, "hydrogen_bonds_accepted": 1}, {"atoms": "Ge2–F3", "group": "F", "length_ang": 1.777, "bond_order": 0.63, "charge": -0.58, "hydrogen_bonds_accepted": 0}, {"atoms": "Ge2–Si4", "group": "SiH₃", "length_ang": 2.402, "bond_order": 0.9, "charge": 0.46}, {"atoms": "Ge2–F6", "group": "F", "length_ang": 1.782, "bond_order": 0.61, "charge": -0.58, "hydrogen_bonds_accepted": 0}], "imaginary_modes_counted_as_real_per_cm": ["12i"]}], "barrier": {"at_25_C_kJ_per_mol": {"ωB97M-V": 158.1, "PBE0-D3(BJ)": 155.3, "r²SCAN-D4": 151.7, "LC-ωPBE-D3(BJ)": 171.7, "ωB97M-V in C-PCM": 173.9}, "range_over_the_methods_kJ_per_mol": 22.2, "that_range_as_percent_of_ωB97M-V's_barrier": 14, "by_ωB97M-V_it_runs": "from the separate reactants to saddle 2", "its_parts_by_ωB97M-V_kJ_per_mol": {"energy_in_a_vacuum": 139.8, "the_continuum": -35.4, "zero_point_energy": 3.7, "thermal_enthalpy": 0.1, "minus_T_times_entropy": 49.8}, "the_same_rise_by_the_structures'_B3LYP-D4_kJ_per_mol": 174.5}, "rates": [{"celsius": 25, "barrier_by_ωB97M-V_kJ_per_mol": 158.1, "log10_of_the_rate_per_second_with_1_mol_per_L_of_etchant": {"ωB97M-V": -14.9, "PBE0-D3(BJ)": -14.4, "r²SCAN-D4": -13.8, "LC-ωPBE-D3(BJ)": -17.3, "ωB97M-V in C-PCM": -17.7}, "log10_of_the_dilute_rate_constant_from_the_separate_reactants_by_ωB97M-V_L_per_mol_s": -14.9}, {"celsius": 80, "barrier_by_ωB97M-V_kJ_per_mol": 167.7, "log10_of_the_rate_per_second_with_1_mol_per_L_of_etchant": {"ωB97M-V": -11.9, "PBE0-D3(BJ)": -11.5, "r²SCAN-D4": -11.0, "LC-ωPBE-D3(BJ)": -14.0, "ωB97M-V in C-PCM": -14.3}}], "another_path": {"mechanism": "associative: the centre takes a new group, and the bond breaks afterwards", "points": ["the reactants' complex", "saddle 1", "intermediate 1", {"point": "saddle 4", "what": "Between the two ends of its descents, Ge2–Si5 breaks, H10 moves from O1 to Si5 and H20 moves from O8 to O1.", "unstable_mode_per_cm": "30i", "that_mode_mostly_changes": ["Ge2–Si5", "Si5–H10"], "free_energy_at_25_C_kJ_per_mol": {"ωB97M-V": 159.0, "PBE0-D3(BJ)": 158.4, "r²SCAN-D4": 151.8, "LC-ωPBE-D3(BJ)": 174.9, "ωB97M-V in C-PCM": 171.0}, "energy_without_thermal_terms_by_ωB97M-V_kJ_per_mol": 106.9, "centre": "Ge2", "centre's_charge": 1.39, "centre's_neighbours": [{"atoms": "Ge2–Si5", "group": "SiH₃, which leaves", "length_ang": 3.768, "bond_order": 0.06, "charge": -0.26}, {"atoms": "Ge2–O1", "group": "OH", "length_ang": 1.782, "bond_order": 0.79, "charge": -0.83, "hydrogen_bonds_accepted": 1, "angle_from_the_leaving_atom": 59}, {"atoms": "Ge2–F3", "group": "F", "length_ang": 1.788, "bond_order": 0.61, "charge": -0.56, "hydrogen_bonds_accepted": 1, "angle_from_the_leaving_atom": 157}, {"atoms": "Ge2–Si4", "group": "SiH₃", "length_ang": 2.397, "bond_order": 0.9, "charge": 0.48, "angle_from_the_leaving_atom": 75}, {"atoms": "Ge2–F6", "group": "F", "length_ang": 1.794, "bond_order": 0.59, "charge": -0.56, "hydrogen_bonds_accepted": 1, "angle_from_the_leaving_atom": 98}], "other_changing_bonds": [{"atoms": "O1–H10", "length_ang": 1.031, "bond_order": 0.65}, {"atoms": "Si5–H10", "length_ang": 2.24, "bond_order": 0.21}]}, "the products' complex"], "barrier_at_25_C_kJ_per_mol": {"ωB97M-V": 159.0, "PBE0-D3(BJ)": 158.4, "r²SCAN-D4": 151.8, "LC-ωPBE-D3(BJ)": 174.9, "ωB97M-V in C-PCM": 171.0}}, "other_minima": [{"point": "intermediate 3", "what": "an adduct", "molecules": "GeSi₂H₉O₂F + HF + 2 H₂O", "free_energy_at_25_C_kJ_per_mol": {"ωB97M-V": 29.7, "PBE0-D3(BJ)": 34.3, "r²SCAN-D4": 32.7, "LC-ωPBE-D3(BJ)": 33.3, "ωB97M-V in C-PCM": 28.4}, "energy_without_thermal_terms_by_ωB97M-V_kJ_per_mol": -25.5, "centre": "Ge2", "centre's_charge": 0.89, "centre's_neighbours": [{"atoms": "Ge2–Si5", "group": "SiH₃, which leaves", "length_ang": 2.4, "bond_order": 0.94, "charge": 0.45}, {"atoms": "Ge2–O1", "group": "OH₂", "length_ang": 2.506, "bond_order": 0.16, "charge": -0.76, "hydrogen_bonds_accepted": 0, "angle_from_the_leaving_atom": 79}, {"atoms": "Ge2–F3", "group": "F", "length_ang": 1.848, "bond_order": 0.54, "charge": -0.63, "hydrogen_bonds_accepted": 0, "angle_from_the_leaving_atom": 102}, {"atoms": "Ge2–Si4", "group": "SiH₃", "length_ang": 2.399, "bond_order": 0.94, "charge": 0.45, "angle_from_the_leaving_atom": 130}, {"atoms": "Ge2–O8", "group": "OH", "length_ang": 1.862, "bond_order": 0.66, "charge": -0.77, "hydrogen_bonds_accepted": 2, "angle_from_the_leaving_atom": 110}]}], "net_reaction": {"about": "That bond's reaction with the neutral reagent, between separate molecules in the continuum with no explicit water, each at 1 mol/L but for water, which is pure. Against eight measured equilibria, ωB97M-V's net reactions are 28 kJ/mol (109%) too favourable for the four in which HF replaces a borate's OH, and 6 (47%) off on average for the rest. Against the NBS tables (Wagman et al., J. Phys. Chem. Ref. Data 11, Suppl. 2, 1982), ωB97M-V in SMD hydrates a lone HF 14 kJ/mol (43%) too weakly, and a water 4 kJ/mol (16%) too strongly, which by itself makes the side with HF too high.", "smiles": "F + [OH][Ge]([F])([SiH3])[SiH3] >> [OH][Ge]([F])([F])[SiH3] + [SiH4]", "free_energy_at_25_C_kJ_per_mol": {"ωB97M-V": -68.2, "PBE0-D3(BJ)": -51.1, "r²SCAN-D4": -66.9, "LC-ωPBE-D3(BJ)": -58.8, "CCSD(T)": -59.9, "ωB97M-V in C-PCM": -67.2}, "energy_without_thermal_terms_by_ωB97M-V_kJ_per_mol": -57.0}, "other_saddles_or_held_points": {"about": "These are the structures' own B3LYP-D4 energies, with no thermal terms, above the reactants' complex. None is on the paths above.", "list": [{"between": ["the reactants' complex", "an adduct"], "is_a_saddle": true, "energy_kJ_per_mol": 23.0, "changing_bonds_ang": ["O–H 1.50", "Ge–F 2.21", "F–H 1.44", "O–H 1.03", "O–H 1.25", "O–H 1.18", "O–H 1.04"]}, {"between": ["the reactants' complex", "an adduct"], "is_a_saddle": true, "energy_kJ_per_mol": 27.4, "changing_bonds_ang": ["O–H 1.17", "Ge–O 2.22", "F–H 1.41", "O–H 1.04", "O–H 1.25"]}, {"between": ["intermediate 3", "an adduct"], "is_a_saddle": true, "energy_kJ_per_mol": 88.8, "changing_bonds_ang": ["F–H 0.94", "O–H 4.80"]}, {"between": ["intermediate 2", "an adduct"], "is_a_saddle": true, "energy_kJ_per_mol": 163.9, "changing_bonds_ang": ["O–H 1.56", "Ge–Si 3.60", "O–H 1.02"]}]}, "starts_in_the_search": 8269, "series": ["Ge(SiH₃)–SiH₃, with OH or F on the centre, in which what changes is the number of F groups on the centre", "Ge(SiH₃)(OH)F–SiH₃ with each etchant"], "structures_ang": {"the separate cluster": ["O -0.848 0.313 -1.930", "Ge -0.339 -0.242 -0.282", "F -1.429 -1.676 -0.009", "Si -0.994 1.308 1.446", "Si 1.840 -1.202 -0.611", "H -1.659 0.847 -1.923", "H -0.718 0.681 2.760", "H -2.442 1.588 1.293", "H -0.202 2.551 1.288", "H 2.783 -0.117 -0.976", "H 2.266 -1.853 0.650", "H 1.742 -2.198 -1.706"], "the reactants' complex": ["O 0.396 1.041 -0.538", "Ge -0.903 0.759 0.685", "F -0.824 -1.063 0.933", "Si -3.090 1.043 -0.285", "Si -0.039 1.638 2.749", "F 2.077 -1.544 -2.659", "O -0.119 0.092 -3.024", "O 1.609 -2.257 1.460", "O 2.532 -0.625 -0.502", "H 0.135 0.761 -1.457", "H -4.100 0.599 0.704", "H -3.150 0.209 -1.510", "H -3.276 2.475 -0.615", "H -0.922 1.201 3.855", "H 1.330 1.096 2.923", "H -0.010 3.118 2.659", "H 2.299 -1.170 -1.702", "H 0.602 -0.573 -3.019", "H -0.940 -0.425 -3.030", "H 1.587 -3.202 1.248", "H 0.686 -1.949 1.347", "H 2.300 -1.287 0.202", "H 1.818 0.063 -0.424"], "saddle 1": ["O -1.160 -1.746 0.215", "Ge -0.227 -0.920 1.560", "F 0.205 -2.508 2.455", "Si 1.931 -0.281 0.756", "Si -1.615 0.112 3.214", "F -0.765 1.057 0.521", "O 1.631 2.262 -2.507", "O -0.818 -1.294 -2.397", "O -0.696 1.231 -1.861", "H -1.843 -2.348 0.550", "H 2.295 1.034 1.337", "H 1.887 -0.179 -0.723", "H 2.952 -1.287 1.147", "H -1.002 1.397 3.629", "H -1.757 -0.764 4.406", "H -2.956 0.360 2.628", "H -0.726 1.180 -0.781", "H 1.744 2.411 -3.460", "H 2.336 1.639 -2.266", "H 0.032 -1.669 -2.675", "H -0.930 -1.566 -1.446", "H -0.713 0.258 -2.171", "H 0.196 1.619 -2.132"], "intermediate 1": ["O 0.443 -0.929 -1.320", "Ge 1.394 -0.482 0.218", "F 1.555 -2.366 0.580", "Si 3.726 -0.094 -0.162", "Si 0.021 0.017 2.117", "F 1.118 1.441 -0.369", "O -1.202 2.433 -0.956", "O -1.853 0.067 -1.656", "O -3.539 -0.987 0.025", "H 0.421 -1.898 -1.392", "H 4.181 1.022 0.706", "H 4.545 -1.297 0.130", "H 3.918 0.293 -1.584", "H -0.089 -1.143 3.038", "H 0.602 1.168 2.854", "H -1.338 0.389 1.643", "H -0.288 2.146 -0.678", "H -1.706 1.048 -1.375", "H -1.639 2.735 -0.144", "H -0.923 -0.386 -1.520", "H -2.502 -0.353 -0.998", "H -3.210 -0.876 0.932", "H -3.634 -1.947 -0.091"], "saddle 2": ["O 0.708 -1.022 -1.452", "Ge -0.266 0.434 -1.842", "F -0.969 0.101 -3.440", "Si -1.738 1.547 -0.317", "Si -1.933 -2.218 0.095", "F 1.075 1.514 -2.350", "O 0.504 -0.721 2.487", "O 2.509 2.069 0.053", "O 2.219 -0.421 0.607", "H 0.019 -1.620 -1.016", "H -1.493 3.000 -0.468", "H -1.365 1.054 1.023", "H -3.107 1.168 -0.719", "H -1.642 -2.208 1.599", "H -2.274 -3.695 -0.025", "H -3.348 -1.671 0.180", "H 2.155 2.103 -0.856", "H -0.237 -1.246 2.117", "H 0.104 0.132 2.723", "H 2.385 0.581 0.447", "H 3.430 2.368 -0.015", "H 1.550 -0.515 1.385", "H 1.714 -0.732 -0.215"], "intermediate 2": ["O 0.192 -0.508 -1.238", "Ge -0.468 1.030 -1.822", "F -0.065 1.027 -3.552", "Si -2.729 1.659 -1.325", "Si -1.895 -1.813 0.775", "F 0.725 2.264 -1.302", "O 1.418 -1.570 2.418", "O 2.886 1.838 0.415", "O 2.333 -0.658 0.192", "H -0.518 -0.977 -0.602", "H -3.000 2.896 -2.089", "H -2.766 1.871 0.135", "H -3.560 0.521 -1.766", "H -1.274 -2.111 2.143", "H -2.526 -3.175 0.545", "H -3.123 -1.073 1.279", "H 2.207 2.177 -0.203", "H 0.466 -1.759 2.292", "H 1.811 -2.420 2.675", "H 2.630 0.314 0.329", "H 3.738 2.102 0.032", "H 1.998 -1.028 1.089", "H 1.516 -0.607 -0.421"], "saddle 3": ["O 1.259 -0.527 -0.403", "Ge 0.993 -1.137 1.247", "F 0.498 0.326 2.168", "Si -0.435 -3.003 1.742", "Si -1.856 -0.957 -1.581", "F 2.661 -1.287 1.818", "O 0.235 3.233 -0.755", "O -1.213 1.660 0.373", "O 2.461 1.910 -0.794", "H 0.367 -0.463 -0.855", "H -1.807 -2.459 1.714", "H -0.030 -3.472 3.085", "H -0.177 -4.001 0.686", "H -1.808 -0.958 -3.098", "H -3.351 -0.773 -1.390", "H -1.778 -2.455 -1.341", "H 2.908 1.901 -1.655", "H -0.493 2.466 -0.184", "H 1.150 2.785 -0.798", "H -0.722 1.325 1.153", "H -1.307 0.851 -0.237", "H 2.109 0.995 -0.670", "H 0.335 4.041 -0.223"], "the products' complex": ["O -1.710 0.478 -0.792", "Ge -0.525 0.461 -2.104", "F -1.367 1.379 -3.371", "Si 0.497 -1.562 -2.900", "Si 2.322 0.379 0.977", "F 0.669 1.698 -1.637", "O -1.128 -0.133 2.997", "O -1.336 2.127 1.433", "O -1.585 -1.657 0.781", "H -0.482 2.580 1.359", "H 0.524 -2.480 -1.742", "H -0.365 -2.051 -3.996", "H 1.849 -1.182 -3.361", "H 3.384 0.647 -0.023", "H 1.692 1.654 1.396", "H 2.921 -0.285 2.162", "H -1.143 0.733 2.519", "H -1.357 -1.202 1.632", "H -0.247 -0.191 3.397", "H -0.793 -2.164 0.543", "H -1.441 1.649 0.579", "H 1.300 -0.520 0.388", "H -1.680 -0.361 -0.237"], "saddle 4": ["O 0.834 0.622 -0.260", "Ge -0.948 0.598 -0.272", "F -1.288 1.705 1.090", "Si -2.265 1.000 -2.234", "Si 1.015 -0.907 -3.115", "F -1.400 -0.937 0.541", "O 0.391 1.546 3.369", "O 1.800 -0.126 2.024", "O 0.458 -2.307 2.153", "H 1.087 0.160 -1.146", "H -2.370 -0.310 -2.906", "H -1.507 2.000 -3.013", "H -3.576 1.510 -1.773", "H 0.279 -2.229 -3.277", "H 0.563 -0.251 -4.412", "H 2.391 -1.369 -3.574", "H -0.317 -2.005 1.639", "H 0.833 2.383 3.585", "H -0.267 1.769 2.682", "H 1.539 0.159 1.082", "H 1.313 0.547 2.629", "H 0.112 -2.532 3.032", "H 1.323 -1.027 2.157"], "intermediate 3": ["O 1.150 0.966 -0.361", "Ge 0.298 -1.387 -0.223", "F -0.404 -3.067 0.090", "Si -0.843 -0.738 -2.231", "Si 2.636 -1.740 0.188", "F 0.625 0.910 2.837", "O -2.607 1.147 0.913", "O -0.518 -0.647 1.279", "O -0.744 2.874 -0.101", "H 1.645 1.175 -1.167", "H -1.623 -1.889 -2.750", "H -1.746 0.395 -1.923", "H 0.177 -0.328 -3.226", "H 3.414 -1.109 -0.904", "H 2.916 -3.197 0.233", "H 2.973 -1.116 1.489", "H -3.195 0.832 0.209", "H -0.527 3.525 0.584", "H -1.937 0.434 1.023", "H -0.877 -1.363 1.831", "H 0.196 0.292 2.199", "H 0.477 1.694 -0.265", "H -1.485 2.336 0.276"]}, "run_times": ["search by a learned potential (OrbMol-v2) plus a model of solvation, 3 runs (11 to 23 atoms): 20 to 1,129 s each on 16 vCPUs (AMD EPYC).", "convergence of saddles, with the descents to their ends, by B3LYP-D4 in C-PCM water, in PySCF, 11 runs (23 atoms): 84 to 1,608 s each on 8 vCPUs (AMD EPYC, Intel Xeon).", "relaxation of the lowest candidates by B3LYP-D4 in C-PCM water, in PySCF, 6 runs (23 atoms): 293 to 563 s each on 8 vCPUs (AMD EPYC, Intel Xeon).", "vibrations by B3LYP-D4 in C-PCM water, in PySCF, 9 runs (23 atoms): 415 to 780 s each on 16 vCPUs (AMD EPYC, Intel Xeon).", "def2-TZVPD single points in PySCF, in four functionals in SMD water, and in ωB97M-V also in C-PCM and a vacuum, 16 runs (2 to 23 atoms): 11 to 989 s each on 4 vCPUs (AMD EPYC, Intel Xeon).", "relaxation of the lowest candidates by B3LYP-D4 in C-PCM water, in PySCF, 5 runs (2 to 12 atoms): 12 to 117 s each on 4 vCPUs (AMD EPYC).", "vibrations by B3LYP-D4 in C-PCM water, in PySCF, 5 runs (2 to 12 atoms): 7 to 341 s each on 4 vCPUs (AMD EPYC, Intel Xeon).", "search by a learned potential (OrbMol-v2) plus a model of solvation, 3 runs (2 to 9 atoms): 11 to 177 s each on 4 vCPUs (AMD EPYC)."]}